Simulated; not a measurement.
{"formula": "AgCuSe", "space_group": "Cm", "property": "relaxed structure and formation energy", "method": {"name": "r²SCAN+rVV10", "program": "dft"}, "notes": ["A learned potential took the relaxation's first steps, and DFT finished it. No distortion of lower symmetry was looked for, except any that an order of spins or orbitals brings, so the crystal may be unstable against one.", "The hull is built from a list of measured and predicted phases of these elements, in the same method. Most of those were relaxed by a learned potential and then loosely by DFT, which in a few left the potential's cell as it was.", "In our tests the cohesive energies of 22 transition metals missed by 0.4 eV per atom on average, and a compound carries its elements' errors in proportion.", "A label such as Ag1 counts that element's sites, in the structure's order.", "The formation energy is relative to fcc Ag, fcc Cu and trigonal Se.", "r²SCAN+rVV10 puts Cu's and Ag's filled d levels too high, so such a compound's gap is typically 0.6 to 1.1 eV too narrow, and can close."], "caution": "Some of these results are doubtful; see the notes after them.", "structure": {"cell": {"a": 8.684, "b": 4.201, "c": 7.706, "beta": 120.92}, "sites": [["Ag", "2a", 0, 0, 0], ["Ag", "2a", 0.2197, 0, 0.8228], ["Cu", "2a", 0.4972, 0, 0.7479], ["Cu", "2a", 0.7098, 0, 0.5901], ["Se", "2a", 0.2161, 0, 0.464], ["Se", "2a", 0.7366, 0, 0.0749]], "relaxed_in": "r²SCAN+rVV10", "before_relaxation": {"source": "a calculated one from the Alexandria database", "space_group": "Cm", "cell": {"a": 8.855, "b": 4.268, "c": 7.96, "beta": 120.41}, "sites": [["Ag", "2a", 0, 0, 0], ["Ag", "2a", 0.2168, 0, 0.8195], ["Cu", "2a", 0.4939, 0, 0.7448], ["Cu", "2a", 0.714, 0, 0.5945], ["Se", "2a", 0.2158, 0, 0.4708], ["Se", "2a", 0.7312, 0, 0.0629]]}}, "values": {"formation_energy_eV_per_atom": -0.079, "energy_above_hull_meV_per_atom": 64, "cohesive_energy_eV_per_atom": 3.41, "band_gap_eV": 0.49, "gap_is_direct": false, "least_direct_gap_eV": 0.55, "density_g_per_cm3": 6.9, "volume_Å3_per_atom": 20.1, "magnetic_order": "none", "dimensions_of_bonding": 3, "is_polar": true, "nearest_neighbours_Å": {"Cu–Se": 2.29, "Ag–Se": 2.63, "Ag–Cu": 2.71}, "neighbours": {"Ag1": "4 Se (1 at 2.63, 2 at 2.78 and 1 at 3.07 Å), 3 Cu at 2.85 Å and 3 Ag (1 at 2.86 and 2 at 2.96 Å)", "Ag2": "5 Cu (2 at 2.71, 2 at 2.73 and 1 at 2.75 Å), 3 Se (1 at 2.75 and 2 at 2.81 Å) and 3 Ag (1 at 2.86 and 2 at 2.96 Å)", "Cu1": "2 Se at 2.29 and 2.30 Å (165° apart), 1 Cu at 2.68 Å and 5 Ag (2 at 2.71, 1 at 2.75 and 2 at 2.85 Å)", "Cu2": "2 Se at 2.33 Å (129° apart), 1 Cu at 2.68 Å and 3 Ag (2 at 2.73 and 1 at 2.85 Å)", "Se1": "3 Cu (1 at 2.29 and 2 at 2.33 Å) and 2 Ag at 2.75 and 3.07 Å", "Se2": "1 Cu at 2.30 Å and 5 Ag (1 at 2.63, 2 at 2.78 and 2 at 2.81 Å)"}, "lowest_mixture_of_other_formulas": [{"formula": "Cu3Se2", "space_group": "P-42_1m", "share_of_atoms": 0.556, "formation_energy_eV_per_atom": -0.182, "structure_is_from": "the Materials Project"}, {"formula": "Ag2Se", "space_group": "P2_12_12_1", "share_of_atoms": 0.333, "formation_energy_eV_per_atom": -0.125, "structure_is_from": "the Materials Project"}, {"formula": "Ag", "share_of_atoms": 0.111}], "energy_above_that_mixture_meV_per_atom": 64}, "measured": ["Measured on CuAgSe (eucairite): density 7.887 g/cm³ (X-ray density).", "Measured on AgCuSe (orthorhombic): density 7.885 g/cm³ (293 K, X-ray diffraction).", "Measured on CuAgSe (eucairite): density 7.7 g/cm³.", "Measured on CuAgSe (Pmmn): volume 17.57 Å³/atom (diffraction)."], "notes_on_the_results": {"notes": ["With a gap as narrow as this crystal's, r²SCAN+rVV10 can put the wrong valley lowest, as it does in Ge.", "Through its 4 Se, Ag1 shares an edge with 1 Ag, and corners with 11 Ag (Ag–Se–Ag 66 to 149°). Through its 3 Se, Ag2 shares an edge with 1 Ag, and corners with 7 Ag (Ag–Se–Ag 66 to 149°). That count leaves out Cu.", "Another structure of this formula, one from Alexandria in space group C2/m, lies 41 meV per atom below the crystal. That structure has a formation energy of −0.120 eV per atom and 19.1 Å³ per atom, and is listed with 6 atoms in its primitive cell. On its own mesh of k-points, that structure's gap is zero in r²SCAN+rVV10.", "No moments survive from a start with parallel spins.", "The band gap is indirect, from the zone-boundary point k = (1, 0, 0) to Γ. The least direct gap lies at Γ. Here k is in the reciprocal axes of the conventional cell."], "on_the_method": {"known_error": "On compounds with a large volume per atom in our tests, it missed measured formation enthalpies by 0.06 eV per atom and volumes by 1.7% on average. Its competing phases and elements may have used any of our builds. Put on one zero, their energies agreed within 0.13 meV per atom in nine of ten, but about one magnetic run in fifty ended in another state."}}, "run_times": {"relaxation_and_ground_state": ["The learned potential PET-MAD, first guess at the structure, which DFT may not use (6 atoms): 12 s on 4 vCPUs (Intel Xeon).", "r²SCAN+rVV10 single point, 3 runs (6 atoms): from 14 s (81 k-points, spin-polarised) to 27 s (324 k-points) on 4 vCPUs (AMD EPYC), summing to 61 s.", "r²SCAN+rVV10 relaxation (6 atoms, 192 k-points, 6 steps): 13 s on 16 vCPUs (AMD EPYC).", "r²SCAN+rVV10 single point with band energies (6 atoms, 200 k-points, bands at 312 k-points): 12 s on 16 vCPUs (AMD EPYC).", "r²SCAN+rVV10 single point with band energies (6 atoms, 200 k-points, bands at 40 k-points): 20 s on 4 vCPUs (AMD EPYC).", "Together these used 13 vCPU-minutes."]}}